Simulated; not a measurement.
{"formula": "PbBi2Te2Se2", "space_group": "R-3m", "property": "orbital make-up of the electronic states", "method": {"name": "r²SCAN+rVV10, with Löwdin's projections of the states", "program": "our DFT code", "known_error": "In our tests on 61 crystals, our DFT code and VASP agreed within 0.05 eV on a centre and 1 point on a share nine times in ten, but another choice of orbitals often changes a share by 10 to 60% of itself, and typically moves a centre by 0.1 eV, or by 0.3 for an early metal's d and 0.7 for a metal's p."}, "notes": ["Our DFT code projects the states on free atoms' orbitals, made orthogonal by Löwdin's method, and our own script averages over energy, so counts and shares are approximate.", "A shell's centre is the mean energy of the middle 80% of its filled states, over all its element's atoms, and its marks are the means around their 10% and 90% points. Its count includes its share of the bonds, so a formally empty shell has one too.", "Energies are from the valence-band top, and states are counted down to −17 eV. A shell may have gaps between its marks, so its centre is a mean and needn't be a level. Weight in a distant band can pull a mark far out, and the centre too.", "The shares of the highest filled and the lowest empty state are means over any states that are degenerate with them. Those within 0.3 eV can differ, since a flatter band nearby can outweigh that state.", "The rest of the states lies in shells that aren't named, such as most elements' outer s, or in no orbital, as between the atoms.", "These states are calculated without spin–orbit coupling, which would split Bi 6p, Pb 6p, Se 4p and Te 5p, and could mix or swap the make-up of the band edges.", "The remaining notes are on the crystal's structure and ground state.", "The ground state's two gaps alone don't show whether spin–orbit coupling has inverted the bands.", "Without spin–orbit coupling, the gap in r²SCAN+rVV10 of a compound of Pb, Bi or Po can be far wider than the real one, as it is in PbTe and Bi₂Te₃.", "With spin–orbit coupling a gap in r²SCAN+rVV10 is usually too narrow, unless the bands are inverted, so it needn't be nearer the real one than the gap without."], "structure": {"cell": {"a": 4.313, "c": 41.543}, "sites": [["Pb", "3a", 0, 0, 0], ["Bi", "6c", 0, 0, 0.4209], ["Te", "6c", 0, 0, 0.1295], ["Se", "6c", 0, 0, 0.2904]], "relaxed_in": "r²SCAN+rVV10", "starting_structure": "a guess, made by putting other elements into another crystal's structure, and relaxing or resizing it with learned potentials"}, "values": {"filled_shells": {"Pb 6s": {"electrons_per_atom": 1.9, "centre_eV": -7.54, "lower_mark_eV": -9.6, "upper_mark_eV": -1.7}, "Pb 6p": {"electrons_per_atom": 1.6, "centre_eV": null, "lower_mark_eV": null, "upper_mark_eV": -1.5}, "Bi 6s": {"electrons_per_atom": 2.0, "centre_eV": -10.7, "lower_mark_eV": -13.1, "upper_mark_eV": -4.5}, "Bi 6p": {"electrons_per_atom": 2.5, "centre_eV": null, "lower_mark_eV": null, "upper_mark_eV": -1.7}, "Te 5s": {"electrons_per_atom": 1.9, "centre_eV": -10.73, "lower_mark_eV": -12.3, "upper_mark_eV": -7.6}, "Te 5p": {"electrons_per_atom": 4.3, "centre_eV": -2.26, "lower_mark_eV": -4.9, "upper_mark_eV": -0.8}, "Se 4p": {"electrons_per_atom": 4.6, "centre_eV": -2.51, "lower_mark_eV": -5.3, "upper_mark_eV": -0.8}}, "shares_within_0.3_eV_of_the_valence_band_top_percent": {"Te 5p": 55, "Se 4p": 17, "Bi 6p": 10, "Bi 6s": 8, "Pb 6p": 3, "Pb 6s": 2, "Te 5s": 2, "the rest": 3}, "shares_within_0.3_eV_of_the_conduction_band_bottom_percent": {"Bi 6p": 39, "Pb 6p": 22, "Te 5p": 15, "Te 5s": 5, "Se 4p": 3, "Bi 6s": 2, "the rest": 14}, "shares_of_the_highest_filled_state_percent": {"Te 5p": 61, "Se 4p": 18, "Bi 6s": 11, "Pb 6s": 4, "Bi 6p": 2, "Te 5s": 1, "the rest": 3}, "shares_of_the_lowest_empty_state_percent": {"Bi 6p": 45, "Pb 6p": 25, "Te 5s": 7, "Te 5p": 5, "Bi 6s": 1, "Se 4p": 1, "the rest": 16}}, "ground_state": {"method": "r²SCAN+rVV10", "program": "our DFT code", "energy_above_hull_meV_per_atom": 0, "magnetic_order": "none"}, "notes_on_the_results": {"notes": ["Part of Pb 6p lies far down, among the s bands, which pull its lower mark down to −12.9 eV, and can pull its centre too, which comes out at −4.04 eV, so neither is given as a value.", "Part of Bi 6p lies far down, among the s bands, which pull its lower mark down to −9.5 eV, and can pull its centre too, which comes out at −3.66 eV, so neither is given as a value."]}, "run_times": {"this_property": ["Our DFT code, r²SCAN+rVV10 single point with density of states (7 atoms, 7×7×7 k-mesh, 15×15×15 k-mesh for the density of states): 21 s on 16 vCPUs (AMD EPYC)."]}}